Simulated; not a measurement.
{"formula": "Mn3Ga2Cl8", "space_group": "C2/m", "property": "refractive index and optical absorption", "method": {"name": "r²SCAN+U+rVV10 by independent particles, moved to HSE06's gap, without excitons, local fields, phonons or spin–orbit coupling", "program": "dft", "known_error": "We have no test on magnets, and in our tests on 54 other crystals with direct gaps over 1.2 eV, it missed the refractive index measured below the gap by 3% on average."}, "notes": ["In a magnet one shift for all transitions is crude, and those within an ion's own shell, which colour many such crystals, are missing. Local fields would lower the index and the absorption most for light polarised perpendicular to its layers. In our tests on four layered semiconductors, that index less the one within the layers was 0.2 to 0.6 too high, so a large birefringence may be half the real one, and a small one many times too small or of the wrong sign.", "The onsets share the error of HSE06's gap. We have no test on such salts of divalent manganese, and in our tests on ten ionic halides without moments, to which it gave 4 to 6 eV, HSE06 was 1.1 to 2.6 eV narrower than the measured band gap.", "The remaining notes are on the crystal's structure and ground state.", "In our tests on five chlorides and bromides, the gap in r²SCAN with a U was up to 1.5 eV too narrow.", "r²SCAN+U+rVV10 can choose the wrong magnetic order, or give one to a crystal that really has none."], "values": {"refractive_index_at_long_wavelengths": 1.89, "electronic_permittivity": 3.59, "refractive_index_at_589_nm": 1.95, "refractive_index_at_589_nm_by_polarisation": {"along b": 1.93, "at 10° from c": 1.94, "at 28° from a": 1.97}, "birefringence_at_long_wavelengths": 0.032, "birefringence_at_589_nm": 0.038, "abbe_number": 24, "onset_of_direct_absorption_at_1_per_μm_eV": 4.5, "onset_above_band_gap_eV": 0.13, "onset_of_direct_absorption_at_10_per_μm_eV": 4.74, "direct_absorption_at_589_nm_per_μm": 0, "efficiency_of_an_ideal_solar_cell_0.5_μm_thick_by_direct_absorption_percent": 0.0}, "structure": {"cell": {"a": 14.701, "b": 7.418, "c": 6.454, "beta": 107.88}, "sites": [["Mn", "2a", 0, 0, 0], ["Mn", "4h", 0, 0.2584, 0.5], ["Ga", "4i", 0.2812, 0, 0.8452], ["Cl", "4i", 0.0995, 0, 0.401], ["Cl", "4i", 0.3914, 0, 0.5591], ["Cl", "8j", 0.0998, 0.2392, 0.8963]], "relaxed_in": "r²SCAN+U+rVV10 (U = 1.7 eV on Mn)", "starting_structure": "a calculated one from the Alexandria database"}, "ground_state": {"method": "r²SCAN+U+rVV10", "program": "dft", "energy_above_hull_meV_per_atom": 78, "magnetic_order": "antiferromagnetic"}, "notes_on_the_results": {"notes": ["Every transition is moved up by 0.65 eV, which makes the least direct gap 4.46 eV, as in HSE06. The band gap in HSE06 is 4.37 eV, and without phonons nothing is absorbed between the two.", "The transition across r²SCAN+U+rVV10's least direct gap is weak: its Kane energy 2|p|²/m is 0.18 eV, as a mean over polarisations. The first transition at that point whose mean Kane energy is 1 eV or more lies 0.33 eV higher.", "Some polarisation reaches 1 per μm at 4.46 eV, and at 4.55 eV all of them do, a spread of 0.09 eV. The first polarisation lies at 43° from b and the last at 25° from a, 71° apart.", "Up to 11 eV, the mean ε₂, smoothed by 0.1 eV, has a peak of 4.0 at 7.0 eV."]}, "run_times": {"this_property": ["HSE06 single point with band energies (26 atoms, 12 k-points, bands at 9 k-points, spin-polarised): 58 s on 32 vCPUs (Intel Xeon).", "r²SCAN+U+rVV10 single point with independent-particle optics (26 atoms, 108 k-points, 278 bands, k·p interpolation between the k-points, spin-polarised): 8.0 min on 16 vCPUs (Intel Xeon).", "r²SCAN+U+rVV10 single point with independent-particle optics (26 atoms, 108 k-points, 1 k-point for the optics, 90 empty bands, spin-polarised): 2.9 min on 16 vCPUs (Intel Xeon).", "Together these used 3.4 vCPU-hours."]}}